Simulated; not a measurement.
{"formula": "La3Ga3Al2SnO14", "space_group": "P321", "property": "electric field gradients and quadrupole couplings", "method": {"name": "r²SCAN", "program": "dft", "known_error": "In our tests on 74 crystals, 83 quadrupole couplings of various elements lay typically 10% from the measured ones, and within 25% four times in five, though small ones can be far off."}, "notes": ["The gradients are for atoms at rest. Vzz is the tensor's principal value of largest size. A coupling is the size of eQVzz/h, for the isotope's tabulated quadrupole moment Q (Stone, IAEA, INDC(NDS)-0833, 2021). A site's number counts its element's sites in the structure's order.", "Spin–orbit coupling is left out, which can move the gradients at and beside Sn. In our tests it moved some heavy elements' by next to nothing, and Bi's in Bi₂Se₃ by over half.", "The remaining notes are on the crystal's structure and ground state.", "The gap in r²SCAN is typically 20 to 30% too narrow, by our tests."], "caution": "Some of these results are doubtful; see the notes after them.", "structure": {"cell": {"a": 8.248, "c": 5.129}, "sites": [["La", "3e", 0.4299, 0, 0], ["Ga", "3f", 0.7525, 0, 0.5], ["Al", "2d", "1/3", "2/3", 0.4638], ["Sn", "1a", 0, 0, 0], ["O", "2d", "1/3", "2/3", 0.8024], ["O", "6g", 0.0857, 0.2286, 0.7603], ["O", "6g", 0.1529, 0.6877, 0.3126]], "relaxed_in": "r²SCAN", "starting_structure": "a calculated one from the Materials Project"}, "values": {"sites": {"La": {"Vzz_1e21_V_per_m2": -7.04, "asymmetry": 0.62, "isotope": "139La", "quadrupole_coupling_size_MHz": 35.1, "highest_NQR_line_MHz": 7.22}, "Ga": {"Vzz_1e21_V_per_m2": -6.24, "asymmetry": 0.06, "isotope": "69Ga", "quadrupole_coupling_size_MHz": 25.8, "highest_NQR_line_MHz": 12.9}, "Al": {"Vzz_1e21_V_per_m2": -1.8, "asymmetry": 0.0, "Vzz_axis": "along c (towards a neighbouring O)", "isotope": "27Al", "quadrupole_coupling_size_MHz": 6.39, "highest_NQR_line_MHz": 1.92}, "Sn": {"Vzz_1e21_V_per_m2": -3.83, "asymmetry": 0.0}, "O1": {"Vzz_1e21_V_per_m2": 0.88, "asymmetry": 0.0, "isotope": "17O", "quadrupole_coupling_size_MHz": 0.546, "highest_NQR_line_MHz": 0.164}, "O2": {"Vzz_1e21_V_per_m2": -5.98, "asymmetry": 0.99, "isotope": "17O", "quadrupole_coupling_size_MHz": 3.7, "highest_NQR_line_MHz": 0.981}, "O3": {"Vzz_1e21_V_per_m2": 3.81, "asymmetry": 0.35, "isotope": "17O", "quadrupole_coupling_size_MHz": 2.36, "highest_NQR_line_MHz": 0.692}}}, "ground_state": {"method": "r²SCAN", "program": "dft", "energy_above_hull_meV_per_atom": 17, "magnetic_order": "none"}, "notes_on_the_results": {"notes": ["By Löwdin's projections, Al's p orbital along the axis of Vzz holds 0.44 electrons, and the two across it 0.41 each on average. These counts move charge from anions to cations, so they compare only between sites with like neighbours, and to about 0.03 electron. In our tests an imbalance of under 0.2 electron followed the gradient poorly.", "Where the asymmetry is near 1, Vzz's sign and axis say little."]}, "run_times": {"this_property": ["r²SCAN single point with electric field gradients (23 atoms, 180 k-points): 34 s on 4 vCPUs (AMD EPYC).", "r²SCAN single point (23 atoms, 180 k-points): 68 s on 4 vCPUs (AMD EPYC).", "Together these used 6.8 vCPU-minutes."]}}